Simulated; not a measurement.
{"formula": "Sc2ZrZnC", "space_group": "P4/mmm", "property": "Bader charges", "method": {"name": "r²SCAN, with Bader's analysis of the density", "program": "our DFT code", "known_error": "In our tests on over 100 crystals, our DFT code's and VASP's mean charges of an element differed by 0.01 e in the median, and by about 0.3 e at most, in perchlorates, where our DFT code's match a calculation with all the electrons."}, "notes": ["A Bader charge is not an oxidation state: in a salt it's usually smaller, and in an alloy it also counts how the atoms share the space.", "Our own script averages the atoms' charges, and gives any maximum of the density on a bond between two like atoms of a non-metal or metalloid to those atoms.", "Electrons between the atoms, as in an electride, count as an atom's unless the density has a maximum there."], "values": {"mean_charges_e": {"Sc": 1.53, "Zr": 1.37, "Zn": -2.04, "C": -2.38}, "mean_basin_volumes_Å3": {"Sc": 11.9, "Zr": 17.4, "Zn": 32.5, "C": 16.6}}, "structure": {"cell": {"a": 4.456, "c": 4.55}, "sites": [["Sc", "2e", 0, 0.5, 0.5], ["Zr", "1a", 0, 0, 0], ["Zn", "1c", 0.5, 0.5, 0], ["C", "1b", 0, 0, 0.5]], "relaxed_in": "r²SCAN", "starting_structure": "a calculated one from the Alexandria database"}, "ground_state": {"method": "r²SCAN", "program": "our DFT code", "energy_above_hull_meV_per_atom": 65, "magnetic_order": "none"}, "run_times": {"this_property": ["Our DFT code, r²SCAN single point with Bader charges (5 atoms, 972 k-points): 13 s on 4 vCPUs (AMD EPYC)."]}}